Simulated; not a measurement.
{"formula": "Sr2CaWO6", "space_group": "P2_1/c", "property": "point defect", "of": {"defect": "Pm on Ca's site"}, "method": {"name": "HSE06 supercell at one k-point, with the atoms held where r²SCAN left them after a search in PBEsol, and corrected for its size, with the 4f electrons of Pm held in the core, as many as Pm³⁺ has", "program": "VASP 6.6.1, with our DFT code for the band gap and the permittivities, and pydefect 0.10.1 for the correction", "known_error": "This sort of defect wasn't checked systematically, but donors' levels deeper than 0.1 eV were 0.3 eV from measured ones on average, and anion vacancies' 0.5 eV; any level at which the 4f shell of Pm gains or loses an electron is missing, and so is any charge that needs one."}, "notes": ["Charges from +1 to −1 were calculated, in a supercell of 80 atoms whose images lie 11.5 Å apart. There, at one mean-value k-point, away from Γ, VASP relaxed ten defect structures with PBEsol, and then, with r²SCAN, the best at each charge that the defect held. A relaxation stops, often at its first step in the second functional, once it is predicted to gain under 4 meV more in the first or 8 meV in the second, and that gain is counted. One that runs out of steps may have up to 50 meV left. The size correction (after Kumagai and Oba) uses a static permittivity of 19 to 21 by axis.", "Only the nearest neighbours are listed, so longer bonds may be left out.", "In such a compound of W, HSE06's gap may be too wide as well as too narrow, and the levels' depths err with it.", "The remaining notes are on the crystal's structure and ground state.", "In a wide-gap oxide of Ti, V, Nb, Ta, Mo or W, the gap in r²SCAN is typically 0 to 15% below the measured edge of absorption, by our tests."], "caution": "Some of these results are doubtful; see the notes after them.", "structure": {"cell": {"a": 5.759, "b": 5.876, "c": 10.026, "beta": 125.22}, "sites": [["Sr", "4e", 0.2391, 0.0426, 0.7485], ["Ca", "2a", 0, 0, 0], ["W", "2d", 0.5, 0, 0.5], ["O", "4e", 0.1918, 0.1874, 0.4602], ["O", "4e", 0.2691, 0.7325, 0.4524], ["O", "4e", 0.3557, 0.0271, 0.2733]], "relaxed_in": "r²SCAN", "starting_structure": "a measured one from the Crystallography Open Database"}, "values": {"host_band_gap_eV": 4.63, "stable_charges": [1, 0], "further_charges_may_be_stable": true, "transition_levels": [{"charges": "+1/0", "above_valence_band_eV": 4.31, "below_conduction_band_eV": 0.32}]}, "ground_state": {"method": "r²SCAN", "program": "our DFT code", "energy_above_hull_meV_per_atom": 0, "magnetic_order": "none"}, "notes_on_the_results": {"notes": ["VASP then ran HSE06 on two of the defect's structures and on the perfect cell, with the atoms held. Those are the states that were stable in r²SCAN or might become so, and the hybrid hasn't tested any other charge. The valence-band top is the perfect cell's highest level, moved by r²SCAN's step from its k-point to the true top, and the gap of 4.6 eV is HSE06's by our DFT code. These values leave out spin–orbit coupling, which narrows the ground state's gap by 0.04 eV.", "As the Fermi level rises through the gap, the defect's charge goes from +1 to 0. (+1/0) lies 4.31 eV above the valence-band top and 0.32 eV below the conduction-band bottom. No negative state was found to be stable in the gap (but no starting structure put a second electron into the first one's distortion).", "Counting from the valence-band top, the study from r²SCAN's energies, in the same gap, has (+1/0) at 4.03 eV. That study's energy at a charge of 0 isn't plain r²SCAN's, whose self-interaction tends to spread a carrier. The trapped electron's energy is taken from its orbital, as calculated in the same structure without that carrier.", "At a charge of +1, it has 6 O at 2.30 Å, where Ca had 6 O at 2.30 Å. At a charge of 0, with one unpaired electron and 79% of the atoms' spin on one W, it has 6 O at 2.24 to 2.32 Å, where Ca had 6 O at 2.30 Å.", "With self-interaction taken out, the study in r²SCAN traps an electron 0.59 eV from the conduction-band bottom, at a charge of 0. Methods can differ by half an eV or more on such a carrier, even on one structure.", "The 4f electrons of Pm are held in the core, so any band edge, level or trapping that they would bring is left out. At a charge of −1 the extra electrons spread widely from each of the search's usual starting structures that settled in PBEsol, whose conduction band lies too low. So four distorted starting structures were relaxed again at a k-point where that band lies 0.11 eV higher. None gave a settled structure with those electrons localised in the gap. A DX centre isn't ruled out."]}, "run_times": {"this_property": ["Our DFT code, r²SCAN single point (20 atoms, 36 k-points): 10 s on 4 vCPUs (Intel Xeon).", "Our DFT code, HSE06 single point with band energies (20 atoms, 24 k-points, bands at 5 k-points): 2.0 min on 16 vCPUs (AMD EPYC).", "Our DFT code, r²SCAN single point with band energies (20 atoms, 64 k-points, bands at 4 k-points): 17 s on 4 vCPUs (AMD EPYC).", "Our DFT code, r²SCAN DFPT Γ-point phonons, permittivity and Born charges with their ground state (20 atoms, 36 k-points, further k-points of its own for the field's response): 57 s on 16 vCPUs (AMD EPYC).", "pydefect, finite-size charge corrections, 15 runs: 2 to 4 s each on 4 vCPUs (AMD EPYC), summing to 43 s.", "Its runs, timed or not, include those on the perfect crystal, and the semilocal search for the defect's structures."]}}